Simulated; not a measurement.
{"formula": "SrHClF2", "space_group": "P2_1/m", "property": "band gap", "method": {"name": "HSE06, without phonons or spin–orbit coupling, but for the values that name the coupling", "program": "dft"}, "notes": ["Coordinates of k are in the reciprocal axes of the conventional cell."], "values": {"band_gap_eV": 7.05, "gap_type": "direct", "valence_top_at": "Γ", "conduction_bottom_at": "Γ", "least_direct_gap_eV": 7.05, "band_gap_with_spin_orbit_eV": 7.01}, "structure": {"cell": {"a": 5.181, "b": 4.126, "c": 7.17, "beta": 102.4}, "sites": [["Sr", "2e", 0.1719, 0.25, 0.2458], ["H", "2e", 0.3705, 0.25, 0.868], ["Cl", "2e", 0.7322, 0.25, 0.4406], ["F", "2e", 0.1161, 0.25, 0.8879], ["F", "2e", 0.568, 0.25, 0.8716]], "relaxed_in": "r²SCAN", "starting_structure": "a calculated one from the Alexandria database"}, "ground_state": {"method": "r²SCAN", "program": "dft", "energy_above_hull_meV_per_atom": 0, "band_gap_eV": 6.29, "magnetic_order": "none"}, "notes_on_the_results": {"notes": ["The valence bands are as high at the zone-boundary point k = (0, 0, 0.5), to within 0.01 eV.", "The gap with spin–orbit coupling is HSE06's, less the 0.04 eV that the coupling takes from the gap in r²SCAN on this structure."], "on_the_method": {"known_error": "In our tests on 19 halides to which it gave over 6 eV, HSE06 was 2 eV narrower than the measured gap on average."}}, "run_times": {"this_property": ["HSE06 single point (10 atoms, 36 k-points): 6 s on 16 vCPUs (Intel Xeon).", "r²SCAN+SOC single point with band energies (10 atoms, 60 k-points, with a search for the band edges over many further k-points): 12 s on 16 vCPUs (Intel Xeon).", "Together these used 4.8 vCPU-minutes.", "Of these, the runs added for a study of the band edges with spin–orbit coupling (methods run: r²SCAN+SOC) used 3.2 vCPU-minutes.", "A calculation may also rest on runs that weren't added for it."]}}